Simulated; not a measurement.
{"formula": "Ba2LaCu5S6", "space_group": "C2/m", "property": "relaxed structure and formation energy", "method": {"name": "r²SCAN", "program": "dft", "known_error": "On compounds other than oxides and halides in our tests, it missed measured formation enthalpies by 0.06 eV per atom and volumes by 1.6% on average. Its competing phases and elements may have used any of our builds. Put on one zero, their energies agreed within 0.13 meV per atom in nine of ten, but about one magnetic run in fifty ended in another state."}, "notes": ["A learned potential took the relaxation's first steps, and DFT finished it. No distortion of lower symmetry was looked for, except any that an order of spins or orbitals brings, so the crystal may be unstable against one.", "The hull is built from a list of measured and predicted phases of these elements, in the same method. Most of those were relaxed by a learned potential and then loosely by DFT, which in a few left the potential's cell as it was.", "In our tests the cohesive energies of 22 transition metals missed by 0.4 eV per atom on average, and a compound carries its elements' errors in proportion.", "A label such as Cu1 counts that element's sites, in the structure's order.", "The formation energy is relative to bcc Ba, double hcp La, fcc Cu and orthorhombic S₈.", "Our list of phases has no other structure of this formula, so none was compared.", "r²SCAN puts Cu's and Ag's filled d levels too high, so such a compound's gap is typically 0.6 to 1.1 eV too narrow, and can close."], "structure": {"cell": {"a": 13.824, "b": 4.088, "c": 10.349, "beta": 91.73}, "sites": [["Ba", "4i", 0.2619, 0, 0.7644], ["La", "2a", 0, 0, 0], ["Cu", "2d", 0, 0.5, 0.5], ["Cu", "4i", 0.1121, 0, 0.4749], ["Cu", "4i", 0.4667, 0, 0.252], ["S", "4i", 0.0612, 0, 0.2641], ["S", "4i", 0.3498, 0, 0.4286], ["S", "4i", 0.3637, 0, 0.0679]], "relaxed_in": "r²SCAN", "before_relaxation": {"source": "a guess, made by putting other elements into another crystal's structure, and relaxing or resizing it with learned potentials", "space_group": "C2/m", "cell": {"a": 13.861, "b": 4.071, "c": 10.336, "beta": 92.03}, "sites": [["Ba", "4i", 0.2615, 0, 0.7661], ["La", "2a", 0, 0, 0], ["Cu", "2d", 0, 0.5, 0.5], ["Cu", "4i", 0.1139, 0, 0.4773], ["Cu", "4i", 0.4682, 0, 0.2511], ["S", "4i", 0.0627, 0, 0.2654], ["S", "4i", 0.3506, 0, 0.4254], ["S", "4i", 0.3645, 0, 0.0673]]}}, "values": {"formation_energy_eV_per_atom": -1.306, "energy_above_hull_meV_per_atom": 5, "cohesive_energy_eV_per_atom": 4.53, "band_gap_eV": 1.12, "gap_is_direct": false, "least_direct_gap_eV": 1.28, "density_g_per_cm3": 5.25, "volume_Å3_per_atom": 20.88, "magnetic_order": "none", "dimensions_of_bonding": 3, "is_polar": false, "nearest_neighbours_Å": {"Cu–S": 2.18, "La–S": 2.84, "Ba–S": 3.21}, "neighbours": {"Ba": "8 S at 3.21 to 3.72 Å and 6 Cu (1 at 3.59, 2 at 3.69 and 3 at 3.76 Å)", "La": "6 S (2 at 2.84 and 4 at 2.88 Å) and 4 Cu at 3.36 Å [LaS₆ octahedron, angles 87 to 93°]", "Cu1": "2 S at 2.18 Å (180° apart) and 6 Cu (4 at 2.58 and 2 at 2.59 Å)", "Cu2": "3 S (1 at 2.27 and 2 at 2.33 Å) and 2 Cu at 2.58 Å [CuS₃, flat, with angles of 118 and 123°]", "Cu3": "4 S (1 at 2.34, 2 at 2.43 and 1 at 2.48 Å), 1 Cu at 2.59 Å and 2 La at 3.36 Å [CuS₄ tetrahedron, angles 102 to 115°]", "S1": "3 Cu (1 at 2.27 and 2 at 2.43 Å), 1 La at 2.84 Å and 2 Ba at 3.21 Å", "S2": "4 Cu (1 at 2.18, 2 at 2.33 and 1 at 2.48 Å) and 3 Ba (2 at 3.22 and 1 at 3.72 Å)", "S3": "1 Cu at 2.34 Å, 2 La at 2.88 Å and 3 Ba (2 at 3.22 and 1 at 3.40 Å)"}, "lowest_mixture_of_other_formulas": [{"formula": "BaCu3S3", "space_group": "Pm-3n", "share_of_atoms": 0.5, "formation_energy_eV_per_atom": -0.911, "structure_is_from": "Alexandria"}, {"formula": "BaLaCuS3", "space_group": "Pnma", "share_of_atoms": 0.429, "formation_energy_eV_per_atom": -1.996, "structure_is_from": "the Materials Project"}, {"formula": "Cu", "share_of_atoms": 0.071}], "energy_above_that_mixture_meV_per_atom": 5}, "notes_on_the_results": {"notes": ["Through its 8 S, Ba shares faces with 2 Ba, edges with 4 Ba, 3 La and 6 Cu, and corners with 2 La and 9 Cu. Through its 6 S, La shares edges with 6 Ba, 2 La and 4 Cu, and corners with 4 Ba and 2 Cu. Through its 2 S, Cu1 shares corners with 6 Ba and 6 Cu (Cu–S–Cu 67 to 70°). Through its 3 S, Cu2 shares edges with 3 Ba, and corners with 2 Ba, 1 La and 8 Cu (Cu–S–Cu 70 to 123°). Through its 4 S, Cu3 shares edges with 3 Ba and 2 La, and corners with 4 Ba and 7 Cu (Cu–S–Cu 67 to 115°).", "The relaxed crystal is itself among the listed phases, one built by analogy with a form of Ba₂LaAg₅S₆.", "No moments survive from a start with parallel spins.", "The band gap is indirect, from Γ to the zone-boundary point k = (1, 0, 0). The least direct gap lies at a point near k = (0.84, 0, −0.01). Here k is in the reciprocal axes of the conventional cell."]}, "run_times": {"relaxation_and_ground_state": ["The learned potential PET-MAD, first guess at the structure, which DFT may not use (14 atoms): 12 s on 4 vCPUs (AMD EPYC).", "r²SCAN single point (14 atoms, 40 k-points, spin-polarised): 15 s on 4 vCPUs (AMD EPYC).", "r²SCAN single point (14 atoms, 144 k-points): 9 s on 16 vCPUs (AMD EPYC).", "r²SCAN relaxation (14 atoms, 40 k-points, 5 steps): 10 s on 16 vCPUs (AMD EPYC).", "r²SCAN single point with band energies (14 atoms, 40 k-points, bands at 77 k-points): 11 s on 16 vCPUs (AMD EPYC).", "r²SCAN single point with band energies, 2 runs (14 atoms, 40 k-points): 12 s (bands at 10 k-points) and 16 s (bands at 37 k-points) on 4 vCPUs (AMD EPYC).", "Together these used 12 vCPU-minutes."]}}